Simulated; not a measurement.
{"formula": "CrRh4Zn3", "space_group": "Pmmm", "property": "magnetic ground state among collinear orders", "method": {"name": "r²SCAN", "program": "dft", "known_error": "On metals of V to Ni other than oxides and halides in our tests, it told rightly whether a magnet has a net moment or is an antiferromagnet in 82 of 96, made strong magnets' net moments 14% too large on average, and gave moments to 13 of 22 that have no magnetic order. Its competing phases and elements may have used any of our builds. Put on one zero, their energies agreed within 0.13 meV per atom in nine of ten, but about one magnetic run in fifty ended in another state."}, "notes": ["The moments are spins alone, and a site's is that within a sphere whose radius is about 0.4 of its atom's shortest bond.", "r²SCAN puts the magnetic metals Cr, Fe and Co too low in energy beside many of their compounds, so one that has been made can seem unstable, most of all where that element is among its competing phases.", "Plain r²SCAN's moments in the antiferromagnetic metals that we tested were about right where the measured ones are large, but 1 to 2 μB too high where those are about 2 μB or less. Plain r²SCAN also gives moments, small or large, to many metals that have no magnetic order."], "caution": "Some of these results are doubtful; see the notes after them.", "values": {"magnetic_order": "antiferromagnetic", "kind_of_order_is_decided_in_this_method": true, "net_moment_μB_per_formula_unit": 0.0, "site_moments_μB": {"Cr": [2.73, -2.73]}, "list_of_orders": [{"order": "the ground state's order (spins opposed in all of the Cr–Cr pairs at 3.02 Å, all at 4.21 Å and half at 8.42 Å)", "energy_meV_per_magnetic_atom": -22}, {"order": "spins opposed in all of the Cr–Cr pairs at 3.02 Å, all at 4.21 Å and none at 8.42 Å", "energy_meV_per_magnetic_atom": -19.1}, {"order": "spins opposed in all of the Cr–Cr pairs at 3.02 Å, all at 4.21 Å and all at 8.42 Å", "energy_meV_per_magnetic_atom": -16.7}, {"order": "parallel spins", "energy_meV_per_magnetic_atom": 0}]}, "structure": {"cell": {"a": 2.995, "b": 4.227, "c": 8.455}, "sites": [["Cr", "1a", 0, 0, 0], ["Rh", "1f", 0.5, 0.5, 0], ["Rh", "1h", 0.5, 0.5, 0.5], ["Rh", "2s", 0.5, 0, 0.2469], ["Zn", "1c", 0, 0, 0.5], ["Zn", "2r", 0, 0.5, 0.2504]], "relaxed_in": "r²SCAN", "starting_structure": "a calculated one from the Alexandria database"}, "ground_state": {"method": "r²SCAN", "program": "dft", "energy_above_hull_meV_per_atom": 25}, "notes_on_the_results": {"notes": ["By their coarse meshes of k-points, the list's energies can be several meV off.", "The crystal lies 25 meV per atom above another structure of this formula, one built by analogy with a form of HoRh₄Zn₃, in space group P4/mmm.", "Spins are opposed in all of the Cr–Cr pairs at 3.00 Å and in all at 4.23 Å.", "This is the lowest state found from 12 collinear starts. The list's distances and energies, per Cr, are from rougher runs with fewer k-points, on the structure relaxed from parallel spins. With the two compared states relaxed and with the full k-points, this state lies 20 meV per Cr below parallel spins. The list leaves out further states, from +3.6 up."]}}